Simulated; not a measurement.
{"formula": "Sr3Cu4Ga4", "space_group": "Immm", "property": "orbital make-up of the electronic states", "method": {"name": "r²SCAN, with Löwdin's projections of the states", "program": "our DFT code", "known_error": "In our tests on 61 crystals, our DFT code and VASP agreed within 0.05 eV on a centre and 1 point on a share nine times in ten, but another choice of orbitals often changes a share by 10 to 60% of itself, and typically moves a centre by 0.1 eV, or by 0.3 for an early metal's d and 0.7 for a metal's p."}, "notes": ["Our DFT code projects the states on free atoms' orbitals, made orthogonal by Löwdin's method, and our own script averages over energy, so counts and shares are approximate.", "A shell's centre is the mean energy of the middle 80% of its filled states, over all its element's atoms, and its marks are the means around their 10% and 90% points. Its count includes its share of the bonds, so a formally empty shell has one too.", "Energies are from the Fermi level, and states are counted down to −12 eV, or −17 for Ga 4s and Ga 4p. A shell may have gaps between its marks, so its centre is a mean and needn't be a level. Weight in a distant band can pull a mark far out, and the centre too.", "Densities of states are of both spins, and are converged to about 5%, except beside narrow peaks and in dips. Those at the Fermi level are averaged over about 0.1 eV, so beside a steep edge they take in its tail.", "The rest of the states lies in shells that aren't named, such as most elements' outer s, or in no orbital, as between the atoms. Most metals' empty p shells aren't projected on, so their neighbours' counts and shares take in part of that weight.", "The empty d shell of Sr is projected on for the shares, and not for the counts.", "The d shell of Sr is wide enough to take in part of the neighbours' states, so its weight at the Fermi level can be too high."], "values": {"filled_shells": {"Cu 3d": {"electrons_per_atom": 9.8, "centre_eV": -3.1, "lower_mark_eV": -3.7, "upper_mark_eV": -2.6}, "Ga 4s": {"electrons_per_atom": 1.5, "centre_eV": -6.21, "lower_mark_eV": -7.9, "upper_mark_eV": -1.8}, "Ga 4p": {"electrons_per_atom": 2.8, "centre_eV": -2.06, "lower_mark_eV": -4.8, "upper_mark_eV": -0.3}}, "states_at_the_fermi_level_per_eV_per_atom": 0.52, "mean_states_per_eV_per_atom_in_ranges_from_the_fermi_level": {"−1.5 to 0 eV": 0.47, "−0.3 to 0 eV": 0.54, "0 to 0.3 eV": 0.56, "0 to 1.5 eV": 0.47}, "shares_at_the_fermi_level_percent": {"Ga 4p": 54, "Sr 4d": 27, "Cu 3d": 8, "Ga 4s": 3, "the rest": 9}, "states_at_the_fermi_level_per_eV_per_atom_of_its_element": {"Sr 4d": 0.5, "Cu 3d": 0.12, "Ga 4s": 0.038, "Ga 4p": 0.76}}, "structure": {"cell": {"a": 4.36, "b": 4.382, "c": 24.812}, "sites": [["Sr", "2a", 0, 0, 0], ["Sr", "4j", 0.5, 0, 0.1509], ["Cu", "4i", 0, 0, 0.2484], ["Cu", "4j", 0.5, 0, 0.3986], ["Ga", "4i", 0, 0, 0.4475], ["Ga", "4j", 0.5, 0, 0.2964]], "relaxed_in": "r²SCAN", "starting_structure": "a calculated one from the Alexandria database"}, "ground_state": {"method": "r²SCAN", "program": "our DFT code", "energy_above_hull_meV_per_atom": 55, "magnetic_order": "none"}, "notes_on_the_results": {"notes": ["Within 1.5 eV of the Fermi level the density of states, per eV and atom and averaged over about 0.1 eV, is highest (0.59) at +0.30 eV. Within 1.5 eV of the Fermi level it is lowest (0.35) at the lower end of that range.", "The remaining notes are on the crystal's structure and ground state.", "The crystal's relaxation began in space group C2/m with 11 atoms in the primitive cell, and ended within 0.03 Å of the higher symmetry of space group Immm."]}, "run_times": {"this_property": ["Our DFT code, r²SCAN single point with density of states, 2 runs (11 atoms, 8×8×8 k-mesh, 15×15×15 k-mesh for the density of states): 1.7 to 2.6 min each on 16 vCPUs.", "Of these, the runs added for the analysis of the shells (methods run: r²SCAN) used 27 vCPU-minutes.", "Of these, the runs added for the analysis of the Fermi level (methods run: r²SCAN) used 42 vCPU-minutes.", "A calculation may also rest on runs that weren't added for it."]}}